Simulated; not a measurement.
{"step": "CH2C(CH2)N* → CH2C(CH)N* + H*", "face": "TaSi₂(10-12)", "about": "Part of a network of reactions for the thermal atomic layer deposition of TaSi2 on itself. The slab was cut from the crystal at rev-vdW-DF2's lattice (a = 4.800, c = 6.586 Å), and is 7.6 Å thick, with its lowest 52% of atoms held and Si outermost. In rev-vdW-DF2 it had the lowest surface energy of 24 endings of 6 low-index faces that aren't polar, each in its smallest cell, at chemical potentials midway between those of the film's equilibria with its two neighbouring solids. In rev-vdW-DF2's tests of this slab with Cl, CO and an adatom, a finer k-mesh than the energies' moved an energy of adsorption by up to 0.009 eV (0.6%), a wider cell (where the site was the same) by 0.01 eV (0.7%), and more held layers by 0.06 eV (3.8%), where the percentages are of those energies' mean size.", "method": "Plane-wave PAW DFT in our DFT code. rev-vdW-DF2 made the structures and vibrations, from starts that learned potentials proposed, and r²SCAN+rVV10, optB88-vdW and RPBE are single points on those structures. optB88-vdW is close kin to rev-vdW-DF2, so their agreement shows little, and RPBE has no dispersion, so it binds large fragments too weakly. A star marks what is adsorbed. Each fragment is alone in its cell on a clean face, where a film that grows is crowded and rough. Energies are electronic, with no zero-point energy unless they say so. The slab is Ta27Si60, with its lowest 45 atoms held, in a cell of 1.53 nm² by 25 Å, with a dipole correction. Its k-mesh is 2×2 shifted for structures and 3×3 shifted for energies, which are extrapolated from a Gaussian smearing of 0.2 eV. Each energy had a search for lower electronic states. rev-vdW-DF2's also tested for a magnet, and the other methods have spin only where it found one. Wavenumbers are with the slab held still, so by the reduced mass the stretch of a bond to one of its atoms is too low, by up to about half where that atom is much the lighter. Reactants and products are each at their lowest found, and apart, from runs that aren't among those timed here. Atoms count as bonded within 1.22 times the sum of their covalent radii plus 0.1 Å, and hollows of different stacking aren't told apart.", "search": "The learned potential PET-MAD began 18 scans and 40 guesses with the bonds half made, and refined the lowest, which it also tried at 24 other places. Another learned potential climbed from 32 copies of the lowest tops. DFT tried 3 of the lowest paths, and a lower one may exist. Moves between sites and conformers are taken to be faster than the step. One calculator jumped between all these structures, which is the likely cause of any warning on its trajectory's energy.", "known_errors": ["Against 15 barriers of small molecules on Ru, Rh, Ir and NiAl, derived from measurements (three are those of functionals that match molecular beams, one of them RPBE), the mean absolute error was 0.41 eV (46% of the mean size) in rev-vdW-DF2, 0.50 (55%) in r²SCAN+rVV10, 0.35 (39%) in optB88-vdW and 0.16 (18%) in RPBE. On average rev-vdW-DF2 put the 7 from the gas 0.56 eV (77%) too low, the 5 splittings on the surface 0.29 eV (31%) too low and the 3 recombinations 0.28 eV (22%) too high. In rev-vdW-DF2, 29 differences between them of over 0.2 eV (0.87 on average) were 58% off, and 86% had the right sign. So rev-vdW-DF2 missed our pass mark (0.2 eV and 25%, with differences under 50% off and 85% right in sign). RPBE met it. Trends between faces are barely tested. No measured case had a halogen, a precursor or a large ligand, or was on Mo or a silicide.", "A random 162 steps were searched again on PET-MAD alone, about three times as hard and from another seed. In rev-vdW-DF2 its top was over 0.1 eV lower (about 14% of a typical barrier) in 24, and that much higher in 11. Only 10 of the lower ones were converged saddles that lead to the products, and those were at most 0.5 eV lower.", "As a test of the program alone, VASP made r²SCAN+rVV10 single points on the same structures for 1099 steps of smaller fragments without spin. Its barriers differed from our DFT code's by a mean 0.004 eV (0.6% of their mean size), and by at most 0.03."], "outcome": "The top is a saddle that was converged on DFT's forces, with a negative curvature along its mode. DFT relaxations from its two sides gave the structures before and after it. Those could stop at 0.05 eV/Å, so either may be a shelf and no true minimum.", "top_above_the_reactants_eV": {"rev-vdW-DF2": 0.91, "r²SCAN+rVV10": 1.03, "optB88-vdW": 0.93, "RPBE": 1.11, "range": "0.20 eV, 20% of their mean size (0.12 eV without RPBE)"}, "reaction_energy_eV": {"rev-vdW-DF2": 0.0, "r²SCAN+rVV10": -0.03, "optB88-vdW": 0.13, "RPBE": 0.31, "range": "0.34 eV, 289% of their mean size (0.16 eV without RPBE)", "signs": "too near zero to tell"}, "rates": {"about": "By transition-state theory, at kT/h over the highest in free energy of the top and the two sides, with no tunnelling, diffusion or count of equivalent paths. Where two fragments meet, a constant is per site, and is to be multiplied by both coverages. The adsorbate's atoms vibrate harmonically on a rigid slab, with imaginary modes and those under 50 cm⁻¹ raised to that, which understates the entropy of what is loosely bound.", "°C": [200, 300, 400], "forward": {"rev-vdW-DF2_zero_point_change_to_the_top_eV": -0.18, "rev-vdW-DF2_prefactor_over_the_top_at_300_°C_per_s": "7.0e+12", "log10_rate_constant_per_s": {"rev-vdW-DF2": [5.1, 6.5, 7.5], "r²SCAN+rVV10": [3.8, 5.4, 6.6], "optB88-vdW": [4.8, 6.3, 7.3], "RPBE": [2.9, 4.7, 6.0], "range": [2.2, 1.8, 1.5], "range_without_RPBE": [1.3, 1.1, 0.9]}}, "backward": {"rev-vdW-DF2_zero_point_change_to_the_top_eV": -0.07, "rev-vdW-DF2_prefactor_over_the_top_at_300_°C_per_s": "4.3e+13", "log10_rate_constant_per_s": {"rev-vdW-DF2": [4.6, 6.3, 7.4], "r²SCAN+rVV10": [3.0, 4.9, 6.3], "optB88-vdW": [5.7, 7.2, 8.2], "RPBE": [5.7, 7.2, 8.2], "range": [2.7, 2.3, 1.9], "range_without_RPBE": [2.7, 2.3, 1.9]}}}, "in_rev-vdW-DF2": {"apart": {"CH2C(CH2)N*": "C to 1 Si; N to 2 Si and 1 Ta", "CH2C(CH)N*": "C to 1 Si and 1 Ta; C to 1 Ta; C to 1 Si; N to 1 Si and 2 Ta", "H*": "H to 1 Si and 1 Ta"}, "along_the_path": {"before": {"eV_against_the_top_on_the_structures_mesh": -0.75, "parting_C5–H6_Å": 1.11, "bonded": "C to 1 Si; N to 1 Si and 2 Ta"}, "top": {"eV_against_the_top_on_the_structures_mesh": 0.0, "parting_C5–H6_Å": 1.83, "bonded": "C to 1 Si and 1 Ta; H to 1 Si and 1 Ta; N to 1 Si and 2 Ta"}, "after": {"eV_against_the_top_on_the_structures_mesh": -0.76, "parting_C5–H6_Å": 2.83, "bonded": "C to 1 Ta; C to 1 Si and 1 Ta; H to 2 Ta; N to 1 Si and 2 Ta"}}, "at_the_top": {"bonds_to_the_slab_Å": {"C5–Si(s)": [1.89], "C5–Ta(s)": [2.43], "H6–Si(s)": [1.77], "H6–Ta(s)": [1.92], "N8–Si(s)": [1.83], "N8–Ta(s)": [2.19, 2.21]}, "own_bonds_Å": {"C1–H2": 1.09, "C1–H3": 1.09, "C1–C4": 1.34, "C4–C5": 1.49, "C5–H7": 1.1, "C4–N8": 1.44}, "bader_charge_e": -2.48, "bader_charges_e": {"C1": -0.05, "H2": 0.04, "H3": 0.03, "C4": 0.31, "C5": -0.9, "H6": -0.36, "H7": 0.05, "N8": -1.6}, "work_function_eV": {"clean": 4.94, "with_it": 4.67}, "d_band_centre_of_the_bonded_atoms_when_clean_eV": 0.59, "largest_move_of_a_slab_atom_Å": 0.78, "wavenumbers_cm-1": "695i 85 181 264 337 346 381 560 608 650 671 794 802 908 920 946 1125 1185 1319 1369 1582 2988 3050 3145", "structure_Å": "C1 0.00 0.00 2.33; H2 0.46 0.50 3.18; H3 -0.99 -0.45 2.46; C4 0.63 -0.05 1.14; C5 2.02 0.42 0.87; H6 2.80 -1.20 0.52; H7 2.68 0.35 1.75; N8 0.15 -0.75 -0.02; Ta(s) 1.99 -0.87 -1.19; Si(s) 2.70 1.69 -0.35; Si(s) 4.47 -1.47 -0.01; Ta(s) -1.00 0.32 -1.58; Si(s) -1.13 -2.06 -0.10"}}, "notes_on_the_results": {"doubts": ["The top moves an atom of the slab by 0.78 Å, so it doesn't simply lie on the face as that was cut."]}, "run_times": ["a search for a fragment's poses with the learned potential PET-MAD (95 atoms): 899 s on 16 vCPUs (Intel Xeon).", "a search for a step's saddles with the learned potential PET-MAD (95 atoms): 454 s on 16 vCPUs (AMD EPYC).", "rev-vdW-DF2 search for a saddle and its ends in our DFT code, with the learned potential PET-MAD choosing the steps, 2 runs (95 atoms): 626 to 1,029 s each on 16 vCPUs (AMD EPYC, Intel Xeon).", "rev-vdW-DF2 relaxation of a slab in our DFT code (87 atoms): 36 s on 16 vCPUs (AMD EPYC).", "rev-vdW-DF2 single point on a slab in our DFT code, with a search for lower electronic states, 3 runs (87 to 95 atoms): 24 to 391 s each on 16 vCPUs (AMD EPYC).", "r²SCAN+rVV10 single point on a slab in our DFT code, with a search for lower electronic states, 2 runs (87 to 95 atoms): 135 to 555 s each on 16 vCPUs (AMD EPYC, Intel Xeon).", "optB88-vdW single point on a slab in our DFT code, with a search for lower electronic states, 2 runs (87 to 95 atoms): 43 to 81 s each on 16 vCPUs (AMD EPYC).", "RPBE single point on a slab in our DFT code, with a search for lower electronic states, 2 runs (87 to 95 atoms): 48 to 83 s each on 16 vCPUs (AMD EPYC).", "searches for saddles and their ends with a learned potential, and not DFT (95 atoms): 7 s on one shared H100.", "rev-vdW-DF2 force constants of an adsorbate by finite differences in our DFT code, 2 runs (95 atoms): 1,524 to 1,860 s each on 16 vCPUs (Intel Xeon)."]}